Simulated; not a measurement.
{"formula": "Ta2NiS4", "space_group": "P-3m1", "property": "Bader charges", "method": {"name": "r²SCAN+rVV10, with Bader's analysis of the density", "program": "our DFT code", "known_error": "In our tests on over 100 crystals, our DFT code's and VASP's mean charges of an element differed by 0.01 e in the median, and by about 0.3 e at most, in perchlorates, where our DFT code's match a calculation with all the electrons."}, "notes": ["Sites are numbered by element in the order of the structure's list, and are given only where an element's atoms differ by 0.05 e or more.", "A Bader charge is not an oxidation state: in a salt it's usually smaller, and in an alloy it also counts how the atoms share the space.", "Our own script averages the atoms' charges, and gives any maximum of the density on a bond between two like atoms of a non-metal or metalloid to those atoms.", "Electrons between the atoms, as in an electride, count as an atom's unless the density has a maximum there.", "The values leave out spin–orbit coupling.", "The remaining notes are on the crystal's structure and ground state.", "Without a U, r²SCAN+rVV10 can turn an insulating sulfide or selenide with moments into a metal, as r²SCAN did GaV₄S₈ in our tests, though most such metals had no gap in HSE06 either.", "r²SCAN+rVV10 can give a metal moments that are too large, or that the real one lacks, and can choose the wrong order."], "caution": "The crystal's structure or ground state is in some doubt; see the notes after the results.", "values": {"mean_charges_e": {"Ni": 0.63, "Ta": 1.69, "S": -1.0}, "charges_of_unlike_sites_e": {"S1": -1.1, "S2": -0.91}, "mean_basin_volumes_Å3": {"Ni": 9.8, "Ta": 13.0, "S": 19.9}}, "structure": {"cell": {"a": 3.336, "c": 11.994}, "sites": [["Ni", "1a", 0, 0, 0], ["Ta", "2c", 0, 0, 0.2477], ["S", "2d", "1/3", "2/3", 0.116], ["S", "2d", "1/3", "2/3", 0.3758]], "relaxed_in": "r²SCAN+rVV10", "starting_structure": "a calculated one from the Materials Project"}, "ground_state": {"method": "r²SCAN+rVV10", "program": "our DFT code", "energy_above_hull_meV_per_atom": 66, "magnetic_order": "antiferromagnetic"}, "notes_on_the_results": {"notes": ["The remaining notes are on the crystal's structure and ground state.", "In its magnetic order, a distortion strains the crystal by up to 0.3% and shifts atoms by up to 0.06 Å, which is averaged out in the structure that is given."]}, "run_times": {"this_property": ["Our DFT code, r²SCAN+rVV10 single point with Bader charges (28 atoms, 288 k-points, spin-polarised): 3.8 min on 16 vCPUs (AMD EPYC)."]}}